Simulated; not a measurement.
{"formula": "NaTi2(PO4)3", "space_group": "R-3c", "property": "electronic permittivity and Born charges", "method": {"name": "HSE06 perturbation theory, with the ions held, on the structure from r²SCAN", "program": "dft", "known_error": "In our tests of HSE06 on 19 crystals without moments, the electronic permittivity was typically 2% from the measured one, and at worst 35% too low."}, "notes": ["The indices and the reflectance, at normal incidence, hold well below the gap and above the vibrations, and the polarisability is by Clausius and Mossotti's relation. A single permittivity is a mean over directions, and the single index and the reflectance follow from the mean electronic permittivity. The principal indices are listed lowest first, and the birefringence is their spread.", "Tensors have x along a and y in the plane of a and b, and a Born tensor is that of the atom at its site's listed position, with a row for each direction of the field. An element's sites are numbered in the structure's order.", "The structure's stability wasn't tested in HSE06.", "The remaining notes are on the crystal's structure and ground state.", "The gap in r²SCAN is typically 20 to 30% too narrow, by our tests."], "caution": "The crystal's structure or ground state is in some doubt; see the notes after the results.", "structure": {"cell": {"a": 8.541, "c": 21.722}, "sites": [["Na", "6b", 0, 0, 0], ["Ti", "12c", 0, 0, 0.1441], ["P", "18e", 0.2877, 0, 0.25], ["O", "36f", 0.0187, 0.1952, 0.1923], ["O", "36f", 0.0269, 0.1914, 0.913]], "relaxed_in": "r²SCAN", "starting_structure": "a calculated one from the Materials Project"}, "values": {"electronic_permittivity": 3.23, "refractive_index": 1.8, "principal_refractive_indices": [1.79, 1.8, 1.8], "birefringence": 0.011, "reflectance_below_the_gap": 0.081, "electronic_polarisability_Å3_per_formula_unit": 23.3, "electronic_permittivity_tensor": [[3.24, 0, 0], [0, 3.24, 0], [0, 0, 3.2]], "born_charges_e": [{"site": "Na", "mean": 1.17, "tensor": [[1.06, 0.05, 0], [-0.05, 1.06, 0], [0, 0, 1.4]]}, {"site": "Ti", "mean": 5.94, "tensor": [[5.92, -0.01, 0], [0.01, 5.92, 0], [0, 0, 5.98]]}, {"site": "P", "mean": 4.65, "tensor": [[5.21, 0, 0], [0, 4.44, -0.2], [0, -1.35, 4.29]]}, {"site": "O1", "mean": -2.2, "tensor": [[-1.55, 0.78, 0.77], [0.83, -2.52, -1.43], [0.64, -1.37, -2.53]]}, {"site": "O2", "mean": -2.3, "tensor": [[-1.51, 0.84, 0.38], [0.98, -3.55, -0.95], [0.64, -1.23, -1.84]]}]}, "ground_state": {"method": "r²SCAN", "program": "dft", "energy_above_hull_meV_per_atom": 0, "magnetic_order": "none"}, "notes_on_the_results": {"notes": ["The remaining notes are on the crystal's structure and ground state.", "Learned potentials relaxed some other structures of this formula and put them higher, and DFT didn't calculate them, so one may still be lower."]}, "run_times": {"this_property": ["HSE06 single point (36 atoms, 9 k-points): 9 s on 16 vCPUs (AMD EPYC).", "HSE06 DFPT permittivity and Born charges with their ground state (36 atoms, 9 k-points, further k-points of its own for the field's response): 1.8 min on 16 vCPUs (Intel Xeon).", "Together these used 31 vCPU-minutes."]}}